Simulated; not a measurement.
{"formula": "NaMnCl5", "space_group": "C2/c", "property": "magnetic ground state among collinear orders", "method": {"name": "r²SCAN+U+rVV10 (U = 1.7 eV on Mn)", "program": "dft", "known_error": "On oxides and halides with a U in our tests, it told rightly whether a magnet has a net moment or is an antiferromagnet in 158 of 184, missed measured ordered moments by 0.3 μB on average, and gave an order to 10 of 11 that really have none. Its competing phases and elements may have used any of our builds. Put on one zero, their energies agreed within 0.13 meV per atom in nine of ten, but about one magnetic run in fifty ended in another state."}, "notes": ["The moments are spins alone, and a site's is that within a sphere whose radius is about 0.4 of its atom's shortest bond.", "A label such as Cl1 counts that element's sites, in the structure's order.", "The polarisation is averaged over about 0.1 eV."], "caution": "Some of these results are doubtful; see the notes after them.", "structure": {"cell": {"a": 7.359, "b": 10.555, "c": 8.569, "beta": 106.05}, "sites": [["Na", "4e", 0, 0.3903, 0.25], ["Mn", "4a", 0, 0, 0], ["Cl", "4e", 0, 0.0988, 0.25], ["Cl", "8f", 0.1199, 0.1857, 0.616], ["Cl", "8f", 0.2002, 0.4265, 0.9679]], "relaxed_in": "r²SCAN+U+rVV10 (U = 1.7 eV on Mn)", "starting_structure": "a calculated one from the Alexandria database"}, "values": {"magnetic_order": "ferromagnetic", "kind_of_order_is_decided_in_this_method": false, "net_moment_μB_per_formula_unit": 3.0, "magnetisation_T": 0.22, "site_moments_μB": {"Mn": 3.34, "Cl1": -0.13, "Cl2": -0.13, "Cl3": -0.06}, "spin_polarisation_at_fermi_level_percent": 100, "whole_band_gap_of_the_insulating_spin_eV": 2.66, "list_of_orders": [{"order": "parallel spins", "energy_meV_per_magnetic_atom": 0}, {"order": "spins opposed in none of the Mn–Mn pairs at 4.28 Å and 1/4 at 6.43 Å", "energy_meV_per_magnetic_atom": 5.5}, {"order": "spins opposed in none of the Mn–Mn pairs at 4.28 Å and half at 6.43 Å", "energy_meV_per_magnetic_atom": 11.5}, {"order": "spins opposed in none of the Mn–Mn pairs at 4.28 Å and all at 6.43 Å", "energy_meV_per_magnetic_atom": 15.8}, {"order": "spins opposed in all of the Mn–Mn pairs at 4.28 Å and all at 6.43 Å", "energy_meV_per_magnetic_atom": 25}]}, "ground_state": {"method": "r²SCAN+U+rVV10", "program": "dft", "energy_above_hull_meV_per_atom": 74}, "notes_on_the_results": {"notes": ["By their coarse meshes of k-points, the list's energies can be several meV off.", "The crystal's relaxation moved far from the starting structure.", "The crystal's strongest bonds, judged by their lengths, formed layers before its relaxation, and now form a three-dimensional network.", "This is the lowest state found from 14 collinear starts. The list's distances and energies, per Mn, are from rougher runs with fewer k-points, on the structure relaxed from parallel spins. With the two compared states relaxed and with the full k-points, the best other state of short period (spins opposed in all of the pairs at 4.28 Å and half at 6.43 Å) lies 10.6 meV per Mn higher. An order that turns over less often, as with two layers up and two down, or unevenly, as with one spin in four, lies closer to parallel spins, at +5.2 meV per Mn with the full k-points, but isn't counted as the best other state. The gap depends on the magnetic order: on the k-points of the final runs in r²SCAN+U+rVV10, an order with opposed spins at +10.6 meV per Mn has a gap of about 0.4 eV, where the given order has none. The list leaves out further states, from +26 up.", "The best other state, which lay at +27 meV per Mn in the rougher runs, has relaxed into a structure that differs from the ground state's by a strain of up to 4.7% and shifts of up to 0.43 Å. A start with parallel spins that is relaxed from there reaches no clearly lower form.", "The electrons with a U may settle in several states, and this is the lowest that a search found in this cell.", "It is a half-metal, with its gap in the minority spin.", "The crystal comes out as a metal with its U, which suits insulators: a U favours moments, and an order of charges or orbitals that would open a gap can be missed."]}}